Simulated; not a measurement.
{"property": "adsorption energy", "adsorbate": "SiBr4", "adsorbate_name": "silicon tetrabromide", "adsorbate_formula": "Br4Si", "surface": "bare Ru(0001)", "series": ["Adsorption of the compounds SiX4 on bare Ru(0001), changing the ligands", "Adsorption of the compounds MBr4 on bare Ru(0001), changing the central atom M", "Adsorption of SiBr4 on the close-packed faces of bare metals, changing the metal", "Adsorption of SiBr4 on the metals, nitrides and oxides that meet in selective deposition, changing the surface", "Adsorption of SiBr4 on Ru(0001), changing how the surface is ended"], "definition": "The energy of the slab with one adsorbate, less those of the relaxed clean slab and the free adsorbate, so that a negative one means binding. It has no zero-point, thermal or spin–orbit term.", "method": "Plane-wave PAW DFT, with a dipole correction and Gaussian smearing of 0.2 eV, extrapolated to none. r²SCAN+rVV10 relaxed the slabs at a cutoff of 570 eV with a shifted 2×2 mesh, and their energies are single points with a shifted 3×3 mesh. rev-vdW-DF2 and vdW-DF2 each relaxed the lowest structure and its references again, with no search of its own (so a looser form may be lower in it) and with the slab scaled to its own lattice, at 510 eV (570 for vdW-DF2). The free adsorbate is in a box, at Γ with 0.01 eV of smearing. The DFT code's cutoffs are the middle of a smooth edge, and its single points have its search for lower electronic states. The slab's runs have no spin.", "slab": "The slab was cut from the bulk crystal, with 4 atomic layers. The lowest 2 are held at the bulk's places. Its cell has 64 Ru, and one adsorbate on one side, which is 0.99 per nm².", "search": "The learned potential PET-MAD with D3 and another learned potential proposed poses from 208 starts and 48 further moves. DFT took a few steps in 12 trials, and went on to relax 4. The search was for the whole molecule, and didn't look for its reactions, whose products may lie much lower. Starts were put in contact, so a barrier may lie between the gas and a structure here.", "known_errors": "Against 16 measured energies of NH₃ and small organic molecules on Cu, Ag, Au and Pt, r²SCAN+rVV10 failed our check. It missed them by 0.22 eV on average (31% of their mean), always binding too strongly, and changes between like cases by 0.22 eV (42%). The other methods' errors in the energies were 11% in rev-vdW-DF2, 34% in vdW-DF2 and 55% in RPBE (4 cases). None of those adsorbates had Br or Si. Against the RPA on its own structures, on Cu, Ru, Mo and TiN, r²SCAN+rVV10 bound molecules more strongly by 0.42 eV on average (44%, in 38 cases), and atoms and radicals by 0.45 eV (12%, in 17). rev-vdW-DF2 did so by 21% and 13%. In 70 random cases, two searches that were at least as thorough as this one differed by over 0.05 eV in five (by up to 1.2 eV, or about 50%), and in a sixth only one of them found a minimum with the molecule whole. So a lower structure is missed in a few per cent or more. In 25 cases, 1.3 to 2 times the area moved the energy by 0.02 eV on average (1%), and 0.19 at most. On ten metallic faces two more held layers moved CO's and O's energies by 0.06 eV on average (2%), and by 0.13 at most.", "adsorption_energy_eV": {"r²SCAN+rVV10": -1.36, "rev-vdW-DF2": null, "vdW-DF2": null}, "why_null": {"rev-vdW-DF2": "It didn't keep this form in that functional. It is split into BrSi (bonded to the surface's Ru) and 3 × Br (bonded to the surface's Ru). Within the adsorbate 3 Br–Si bonds opened.", "vdW-DF2": "It didn't keep this form in that functional. It is split into BrSi (bonded to the surface's Ru) and 3 × Br (bonded to the surface's Ru). Within the adsorbate 3 Br–Si bonds opened."}, "lower_product_from_another_start": {"about": "So in r²SCAN+rVV10 the whole adsorbate is at best metastable. The barrier to this wasn't calculated and may be high, and other products may lie lower.", "binding": "It is split into BrSi (bonded to the surface's Ru) and 3 × Br (bonded to the surface's Ru). Within the adsorbate 3 Br–Si bonds opened.", "energy_from_the_same_zero_eV": {"r²SCAN+rVV10": -6.37, "rev-vdW-DF2": -5.88, "vdW-DF2": -4.35}}, "log10_of_the_desorption_rate_per_s": {"about": "Only an estimate, which takes the binding energy for the barrier. Its prefactor of 1e16 per second is assumed, and could be off by two or three powers of ten. Each 0.1 eV of error in the energy is about another, and r²SCAN+rVV10 mostly binds too strongly, so the true rate is probably higher. A reaction may come first.", "150 °C": {"r²SCAN+rVV10": 0}, "300 °C": {"r²SCAN+rVV10": 4}}, "in_r²SCAN+rVV10": {"geometry": {"about": "A bond here is a distance within 0.4 Å of the sum of two covalent radii, or 0.3 Å with H.", "binding": "3 of its Br are each bonded to 1 Ru of the surface.", "bonds_to_the_surface": {"adsorbate Br (which had bonds to 1 Si) to surface Ru": {"ang": [2.62, 2.62, 2.62], "bond_index_ICOBI": [0.24, 0.24, 0.24]}}, "height_of_its_lowest_Br_over_the_outermost_Ru_ang": 2.6, "its_most_changed_bonds_free_and_adsorbed_ang": {"Br–Si": [[2.194, 2.283], [2.194, 2.283], [2.194, 2.283], [2.194, 2.214]]}, "largest_move_in_the_slab_but_for_H_ang": {"Ru": 0.05}, "shortest_distance_to_its_periodic_images_ang": 7.15}, "parts_of_the_energy_eV": {"straining_the_slab": 0.1, "straining_the_adsorbate": 0.22, "joining_the_two_in_those_shapes": -1.68}, "rVV10's_term_within_the_whole_eV": -0.73, "bader_charges_e": {"net_on_the_adsorbate's_atoms": -0.13, "at_its_closest_bonds_before_and_after": {"adsorbate Br (which had bonds to 1 Si)": [-0.68, -0.59], "surface Ru": [-0.06, 0.0]}}, "dipole_of_the_free_adsorbate_debye": 0.01, "work_function_clean_and_covered_eV": [5.15, 4.15], "d_band_centre_of_the_clean_site_from_the_fermi_level_eV": {"Ru": -1.59}, "vibrations": {"about": "Harmonic and unscaled. The slab is fixed but for atoms bonded to the adsorbate (unless 6.5 or more times as heavy as their partner), so some modes are partly the slab's. The zero-point change is with all of it fixed. The adsorbed list has only modes with over 12% of their kinetic energy on the adsorbate. Modes against the surface are rough, and those under 100 cm⁻¹ aren't listed.", "free_per_cm": [489, 486, 486, 244, 134, 134, 134], "adsorbed_per_cm": [454, 381, 381, 150, 101, 101, 101], "change_of_zero_point_energy_on_adsorption_eV": -0.01}, "structure": {"about": "In Å, from the slab's nearest atom, with z along the outward normal.", "cell_ang": [[10.788, 0.0, 0.0], [-5.394, 9.343, 0.0], [0.0, 0.0, 27.0]], "adsorbate": ["Si 1.38 -0.80 3.47", "Br 3.20 0.25 2.58", "Br -0.44 0.25 2.58", "Br 1.38 -2.90 2.58", "Br 1.38 -0.80 5.68"], "nearest_atoms_of_the_slab": ["Ru 0.00 0.00 0.00", "Ru 1.38 -2.39 0.00", "Ru 2.76 0.00 0.00", "Ru 2.74 -4.71 -0.04", "Ru 5.45 -0.02 -0.04", "Ru 0.02 -4.72 -0.04", "Ru -2.69 -0.02 -0.04", "Ru 4.09 2.34 -0.04", "Ru -1.33 2.34 -0.04", "Ru 4.11 -2.37 -0.04", "Ru -1.35 -2.38 -0.04", "Ru 1.38 2.36 -0.04"]}}, "orbital_levels_from_the_vacuum_eV": {"about": "An empty level within 1.2 eV of the vacuum is left out.", "r²SCAN+rVV10": {"free_adsorbate": {"highest_filled": -7.7, "lowest_empty": -2.33}}}, "runs_below": "They are those on the slab with its adsorbate, and any that ran out of memory. The references' had like inputs, and are left out with their warnings. The first steps were stopped after six on purpose, which the DFT code can call a failure.", "run_times": ["relaxations with a learned potential, and not DFT (69 atoms): 21 s on one shared H100.", "search for poses with the learned potential PET-MAD-S 1.6.0 and D3 (69 atoms): 877 s on 16 vCPUs (AMD EPYC).", "r²SCAN+rVV10 first steps from several poses in the DFT code, 4 runs (69 atoms): 274 to 586 s each on 8 vCPUs (AMD EPYC).", "r²SCAN+rVV10 relaxation, 2 runs (69 atoms): 200 to 600 s each on 8 vCPUs (AMD EPYC).", "r²SCAN+rVV10 forces at displaced structures, for vibrations, in the DFT code (69 atoms): 2,706 s on 8 vCPUs (AMD EPYC).", "r²SCAN+rVV10 single point, 2 runs (69 atoms): 1,058 to 1,927 s each on 8 vCPUs (Intel Xeon).", "rev-vdW-DF2 relaxation, 2 runs (69 atoms): 136 to 305 s each on 8 vCPUs (AMD EPYC, Intel Xeon).", "rev-vdW-DF2 single point, 2 runs (69 atoms): 61 to 320 s each on 8 vCPUs (AMD EPYC, Intel Xeon).", "vdW-DF2 relaxation, 2 runs (69 atoms): 104 to 371 s each on 8 vCPUs (AMD EPYC).", "vdW-DF2 single point, 2 runs (69 atoms): 67 to 80 s each on 8 vCPUs (AMD EPYC)."]}